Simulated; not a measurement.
{"formula": "CuCl2", "space_group": "C2/m", "property": "relaxed structure and ground state", "method": {"name": "r²SCAN+rVV10", "program": "dft", "in_general": "The crystal is relaxed with density functional theory in a plane-wave PAW code, using r²SCAN+rVV10, with spin. That is r²SCAN, a meta-GGA functional, with the nonlocal rVV10 term for dispersion forces. DFT starts from a learned potential's guess (PET-MAD or PET-OMat) where that lies near the starting structure, and from the starting structure too where the guess goes far. A few collinear magnetic orders are tried wherever a moment survives, and the relaxation keeps the starting symmetry unless such an order lowers it. All this is at 0 K, for perfectly ordered crystals, without zero-point energy, spin–orbit coupling or a Hubbard U."}, "caution": "Some of these results are doubtful; see the notes after them.", "structure": {"cell": {"a": 6.756, "b": 3.289, "c": 6.544, "beta": 118.97}, "sites": [["Cu", "2a", 0, 0, 0], ["Cl", "4i", 0.2715, 0, 0.7626]], "relaxed_in": "r²SCAN+rVV10", "starting_structure": "a measured one from the Crystallography Open Database", "before_relaxation": {"space_group": "C2/m", "cell": {"a": 6.904, "b": 3.299, "c": 6.635, "beta": 119.5}, "sites": [["Cu", "2a", 0, 0, 0], ["Cl", "4i", 0.2754, 0, 0.7706]]}}, "values": {"volume_Å3_per_atom": 21.2, "density_g_per_cm3": 3.51, "formation_energy_eV_per_atom": -0.804, "cohesive_energy_eV_per_atom": 3.06, "band_gap_eV": 1.14, "least_direct_gap_eV": 1.21, "magnetic_order": "antiferromagnetic", "net_spin_moment_μB_per_formula_unit": 0.0, "largest_atomic_spin_moment_μB": 0.57}, "measured": ["Measured at an unlisted temperature: a = 6.904 Å, b = 3.299 Å, c = 6.635 Å and β = 119.50° (Burns and Hawthorne, American Mineralogist 78, 187, 1993; COD 9001506). The relaxed volume is 3.3% smaller. In the measured cell, the relaxed fractional coordinates put every atom within 0.05 Å of its measured place."], "notes_on_the_results": {"notes": ["Relaxed CuCl₂: space group C2/m, 3 atoms in the primitive cell, 21.20 Å³ per atom, 3.51 g/cm³", "Neighbours: Cu has 6 Cl (4 at 2.28 and 2 at 2.92 Å). Cl has 3 Cu (2 at 2.28 and 1 at 2.92 Å, the nearest two 93° apart). The shortest Cu–Cu distance is 3.29 Å.", "The strongest bonds, judged by their lengths, form chains, and the shortest contact between those is Cu–Cl at 2.92 Å.", "Formation energy: −0.804 eV per atom, from fcc Cu (space group Fm-3m) and Cl₂ molecules.", "Cohesive energy: 3.06 eV per atom, from free atoms. The elements' own are Cu 4.13, Cl 1.31. The calculated values leave out spin–orbit coupling.", "Magnetism: antiferromagnetic, with no net moment. Spins are opposed in half of the Cu–Cu pairs at 3.29 Å and in 3/4 at 3.76 Å. The moments within atomic spheres, whose radii are about 0.4 of each atom's shortest bond and so grow with it, are Cu ±0.57; Cl ±0.16 and 0.00 μB.", "This is the lowest state found from ten collinear starts. On the structure relaxed from parallel spins, rougher runs with fewer k-points give the states these energies in meV per Cu, by the share of Cu–Cu pairs that are opposed: this order (half at 3.30 Å, 3/4 at 3.75 Å and 1/4 at 5.96 Å), −10.6; half at 3.30 Å, 1/4 at 3.75 Å and 1/4 at 5.96 Å, −10.4; half at 3.30 Å, 1/4 at 3.75 Å and 3/4 at 5.96 Å, −10.2; none at 3.30 Å, all at 3.75 Å and none at 5.96 Å, −4.5; parallel, 0; all at 3.30 Å, half at 3.75 Å and half at 5.96 Å, +13.1. With each relaxed and with the full k-points, this state lies 11.3 meV per Cu below parallel spins. The list leaves out further states, from −4.4 up.", "By our own fit to the orders' energies, the couplings compete. So a non-collinear order, which this search leaves out, is likely to be lower.", "Band gap (r²SCAN+rVV10): 1.14 eV, indirect. The least direct gap is 1.21 eV. That is in the zone of the magnetic cell, which is 4 times as large as the crystal's primitive cell and folds its bands."]}, "run_times": {"this_calculation": ["r²SCAN+rVV10 single point, 10 runs: from 6 s (3 atoms, 144 k-points, spin-polarised) to 15 s (3 atoms, 784 k-points, spin-polarised) on 4 vCPUs, summing to 94 s.", "r²SCAN+rVV10 single point, 3 runs (12 atoms, 48 k-points, spin-polarised, light settings): 4 to 9 s each on 16 vCPUs (AMD EPYC), summing to 18 s.", "r²SCAN+rVV10 relaxation, 5 runs (spin-polarised): from 6 s (3 atoms, 576 k-points, 2 steps) to 27 s (12 atoms, 216 k-points, 5 steps) on 16 vCPUs (AMD EPYC), summing to 62 s.", "r²SCAN+rVV10 single point with band energies, 3 runs (12 atoms, 216 k-points, spin-polarised): from 15 s (bands at 30 k-points) to 30 s (bands at 181 k-points) on 16 vCPUs (AMD EPYC), summing to 70 s.", "Together these used 46 vCPU-minutes."]}}